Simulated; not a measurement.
{"formula": "K3LuV2O8", "space_group": "P-3m1", "property": "infrared spectrum", "method": {"name": "r²SCAN, from the harmonic vibrations at Γ and the Born charges", "program": "dft", "known_error": "In our tests of r²SCAN on 200 measured infrared and Raman lines of 41 crystals, half of the frequencies were within 1.6% and nine in ten within 7%, soft ones worst, but no intensity was compared with a measurement."}, "notes": ["By symmetry, the optical modes are 5A1g + 6Eg, seen in Raman spectra alone; 6A2u + 7Eu, seen in infrared spectra alone; and A1u + A2g, seen in neither.", "Only a few kinds of bond are examined in naming a mode's motion, so it may also stretch others.", "The lines are at their harmonic, transverse frequencies. Stability away from Γ wasn't calculated. Intensities are areas, averaged over directions and for a mole of the formula as it's written. A relative one has the largest as 100, and is null where symmetry forbids the line. Brackets give the direction of the field that is absorbed. Only the main shares of the kinetic energy are given.", "The remaining notes are on the crystal's structure and ground state.", "In a chromate or an alkali metal's vanadate, the gap in r²SCAN can be too wide, as four were by 15 to 23% in our tests."], "values": {"infrared_active_lines": 13, "strongest_line_cm-1": 763, "its_intensity_km_per_mol": 6229, "total_intensity_km_per_mol": 10845, "highest_polar_longitudinal_frequency_cm-1": 1011, "lines": [{"frequency_cm-1": 35, "symmetry": "Eu (⊥ c)", "relative_intensity": 1, "raman_active": false, "kinetic_energy": "K 76%, O 20%"}, {"frequency_cm-1": 42, "symmetry": "Eg", "relative_intensity": null, "raman_active": true, "kinetic_energy": "O 81%", "motion": "turns VO₄ groups"}, {"frequency_cm-1": 92, "symmetry": "A2g", "relative_intensity": null, "raman_active": false, "kinetic_energy": "O 100%", "motion": "turns VO₄ groups"}, {"frequency_cm-1": 106, "symmetry": "Eu (⊥ c)", "relative_intensity": 0, "raman_active": false, "kinetic_energy": "O 82%, K 17%", "motion": "turns VO₄ groups"}, {"frequency_cm-1": 119, "symmetry": "A2u (∥ c)", "relative_intensity": 1, "raman_active": false, "kinetic_energy": "K 89%"}, {"frequency_cm-1": 129, "symmetry": "A1g", "relative_intensity": null, "raman_active": true, "kinetic_energy": "K 80%"}, {"frequency_cm-1": 131, "symmetry": "Eg", "relative_intensity": null, "raman_active": true, "kinetic_energy": "K 83%, O 16%"}, {"frequency_cm-1": 136, "symmetry": "A1u", "relative_intensity": null, "raman_active": false, "kinetic_energy": "O 100%", "motion": "turns VO₄ groups"}, {"frequency_cm-1": 137, "symmetry": "Eu (⊥ c)", "relative_intensity": 4, "raman_active": false, "kinetic_energy": "K 83%"}, {"frequency_cm-1": 148, "symmetry": "A2u (∥ c)", "relative_intensity": 0, "raman_active": false, "kinetic_energy": "K 67%, Lu 31%"}, {"frequency_cm-1": 167, "symmetry": "Eg", "relative_intensity": null, "raman_active": true, "kinetic_energy": "O 67%, V 24%", "motion": "shifts VO₄ groups"}, {"frequency_cm-1": 171, "symmetry": "Eu (⊥ c)", "relative_intensity": 14, "raman_active": false, "kinetic_energy": "Lu 57%, O 32%"}, {"frequency_cm-1": 220, "symmetry": "A1g", "relative_intensity": null, "raman_active": true, "kinetic_energy": "O 43%, V 40%, K 17%", "motion": "shifts VO₄ groups"}, {"frequency_cm-1": 221, "symmetry": "A2u (∥ c)", "relative_intensity": 6, "raman_active": false, "kinetic_energy": "Lu 34%, O 24%, V 21%"}, {"frequency_cm-1": 311, "symmetry": "Eu (⊥ c)", "relative_intensity": 3, "raman_active": false, "kinetic_energy": "O 99%", "motion": "bends VO₄ groups"}, {"frequency_cm-1": 340, "symmetry": "Eg", "relative_intensity": null, "raman_active": true, "kinetic_energy": "O 100%", "motion": "bends VO₄ groups"}, {"frequency_cm-1": 370, "symmetry": "A2u (∥ c)", "relative_intensity": 2, "raman_active": false, "kinetic_energy": "O 75%, V 23%", "motion": "bends VO₄ groups"}, {"frequency_cm-1": 380, "symmetry": "A1g", "relative_intensity": null, "raman_active": true, "kinetic_energy": "O 83%", "motion": "bends VO₄ groups"}, {"frequency_cm-1": 382, "symmetry": "Eu (⊥ c)", "relative_intensity": 0, "raman_active": false, "kinetic_energy": "O 67%, V 31%", "motion": "bends VO₄ groups"}, {"frequency_cm-1": 391, "symmetry": "Eg", "relative_intensity": null, "raman_active": true, "kinetic_energy": "O 66%, V 33%", "motion": "bends VO₄ groups"}, {"frequency_cm-1": 763, "symmetry": "Eu (⊥ c)", "relative_intensity": 100, "raman_active": false, "kinetic_energy": "O 66%, V 34%", "motion": "stretches V–O antisymmetrically"}, {"frequency_cm-1": 770, "symmetry": "Eg", "relative_intensity": null, "raman_active": true, "kinetic_energy": "O 69%, V 31%", "motion": "stretches V–O antisymmetrically"}, {"frequency_cm-1": 841, "symmetry": "A2u (∥ c)", "relative_intensity": 26, "raman_active": false, "kinetic_energy": "O 86%", "motion": "stretches V–O"}, {"frequency_cm-1": 906, "symmetry": "A1g", "relative_intensity": null, "raman_active": true, "kinetic_energy": "O 98%", "motion": "stretches V–O symmetrically"}, {"frequency_cm-1": 950, "symmetry": "A2u (∥ c)", "relative_intensity": 16, "raman_active": false, "kinetic_energy": "O 81%, V 18%", "motion": "stretches V–O"}, {"frequency_cm-1": 967, "symmetry": "A1g", "relative_intensity": null, "raman_active": true, "kinetic_energy": "O 70%, V 30%", "motion": "stretches V–O antisymmetrically"}]}, "structure": {"cell": {"a": 5.866, "c": 7.486}, "sites": [["K", "1a", 0, 0, 0], ["K", "2d", "1/3", "2/3", 0.3179], ["Lu", "1b", 0, 0, 0.5], ["V", "2d", "1/3", "2/3", 0.7573], ["O", "2d", "1/3", "2/3", 0.9769], ["O", "6i", 0.1736, 0.8264, 0.6752]], "relaxed_in": "r²SCAN", "starting_structure": "a measured one from the Crystallography Open Database"}, "ground_state": {"method": "r²SCAN", "program": "dft", "energy_above_hull_meV_per_atom": 0, "magnetic_order": "none"}, "notes_on_the_results": {"notes": ["The Born charges, as means over directions and each element's atoms, are 1.20 for K, 4.82 for Lu, 3.61 for V and −1.96 for O. A line's dipole needn't follow from the mean Born charges, since their principal values run from −4.20 to −0.70 for O."]}, "run_times": {"this_property": ["r²SCAN DFPT Γ-point phonons, permittivity and Born charges with their ground state (14 atoms, 48 k-points, further k-points of its own for the field's response): 27 s on 16 vCPUs (Intel Xeon)."]}}